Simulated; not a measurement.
{"formula": "SrTiV2O8", "space_group": "C2/m", "property": "effective masses", "method": {"name": "r²SCAN without spin–orbit coupling or phonons, as the bare bands' conductivity masses, averaged over each edge's carriers at 300 K", "program": "The DFT code and BoltzTraP2 26.3.1", "known_error": "In our tests against HSE06 with spin–orbit coupling, r²SCAN's mean masses were 8% off for the electrons of 12 semiconductors and 13% off for the holes of nine, which were mostly too light."}, "notes": ["A carrier's mass is the harmonic mean over directions.", "The distance to the next band is the least at one k-point, among the states within 0.1 eV of the edge.", "Coordinates of k are in the reciprocal axes of the conventional cell.", "The remaining notes are on the crystal's structure and ground state.", "In our tests on thirteen oxides of pentavalent V, the gap in r²SCAN was from 13% narrower than the measured one to 30% wider, and more often wider."], "caution": "The crystal's structure or ground state is in some doubt; see the notes after the results.", "structure": {"cell": {"a": 8.569, "b": 5.608, "c": 7.175, "beta": 91.98}, "sites": [["Sr", "2a", 0, 0, 0], ["Ti", "2c", 0, 0, 0.5], ["V", "4i", 0.367, 0, 0.7182], ["O", "4i", 0.2213, 0, 0.5523], ["O", "4i", 0.2962, 0, 0.9287], ["O", "8j", 0.022, 0.2403, 0.3037]], "relaxed_in": "r²SCAN", "starting_structure": "a calculated one, made by putting other elements into a structure from the Materials Project or the Crystallography Open Database and relaxing it with the learned potential PET-OMat"}, "values": {"electron_mass_mₑ": 1.3, "electron_masses_by_direction_mₑ": {"along b": 0.73, "normal to the bc plane": 1.2, "along c": 7.7}, "electron_density_of_states_mass_mₑ": 1.7, "effective_density_of_conduction_states_at_300_K_per_cm3": 5.4e+19, "conduction_bottom_at": "Γ", "distance_to_the_next_conduction_band_eV": 0.46, "hole_mass_mₑ": 2.4, "hole_masses_by_direction_mₑ": {"along b": 1.3, "at 14° from [10−1]": 2.7, "at 4° from [101]": 9.3}, "hole_density_of_states_mass_mₑ": 3.4, "effective_density_of_valence_states_at_300_K_per_cm3": 1.6e+20, "valence_top_at": "zone-boundary point k = (0, 0, 0.5)", "distance_to_the_next_valence_band_eV": 0.11}, "ground_state": {"method": "r²SCAN", "program": "dft", "energy_above_hull_meV_per_atom": 5, "magnetic_order": "none"}, "notes_on_the_results": {"notes": ["The remaining notes are on the crystal's structure and ground state.", "The crystal lies 5 meV per atom above another structure of this formula, one built by analogy with a form of SrTiP₂O₈, in space group C2/c."]}, "run_times": {"this_property": ["r²SCAN single point with band energies, 5 runs (12 atoms, 64 k-points): from 9 s (bands at 282 k-points) to 13 s (bands at 320 k-points) on 16 vCPUs (AMD EPYC), summing to 54 s.", "BoltzTraP2, band interpolation and Boltzmann transport (12 atoms, 4 bands, 599 irreducible k-points): 8 s on 4 vCPUs (AMD EPYC).", "Together these used 15 vCPU-minutes."]}}